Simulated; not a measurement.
{"material": "amorphous As₃₇Se₆₃", "family": "infrared chalcogenide glasses", "design": {"base": "Se", "second": "As", "second_percent": 37, "third": null, "third_percent": 0, "fourth": null, "fourth_percent": 0}, "nominal_atomic_percent": {"As": 37.0, "Se": 63.0}, "method": "One cell of this glass, which learned potentials quenched from the melt and DFT then relaxed. One cell's values scatter about the glass's. The melts were cooled under a load, which was chosen to bring six trial glasses near their measured densities. So fast a quench leaves more disorder than a real glass has, and the composition may really crystallise or unmix. VASP then calculated the cells in r²SCAN+rVV10 at one k-point, without spin. A cell counts as relaxed if no force is over 0.15 eV/Å. A learned potential proposes how the ions follow a strain or a field, and directions in which it slides are pinned. That can leave one cell's modulus a fifth too high. The moduli are Voigt's averages, an upper bound. Neighbours are counted within 0.4 Å of the sum of their covalent radii but not across four-membered rings, and their means are over the atoms. The mean bond length averages each kind of bond's median. The formation energy is from the elements' crystals and molecules, whose runs had their own cutoff and k-meshes, with no correction. The electrons' responses are plain r²SCAN's. The spectrum is of independent electrons on a finer mesh, with the empty bands raised by HSE06's shift. Tauc's line is fitted where α is 100,000 to 400,000 per cm. The index is at 1550 nm, from that spectrum alone. The index leaves out the defects' absorption, below the Tauc gap or under 0.25 eV in r²SCAN. A nearly gapless cell's index can be a fifth from the others'.", "check_against_measurements": {"summary": "Against measurements on chalcogenide films and glasses, this method's mean error, and its root-mean-square error in a change, were: density 3% low and 4% (32 cases, and 1 with no value); Young's modulus 14% low and 20% (32 cases); index 7% high and 11% (18 cases); dielectric constant κ 4% high and 24% (8 cases, and 2 with no value); Tauc gap 22% low and 29% (27 cases). Over amorphous materials of all sorts, they were 1% high and 2% for 50 bond lengths, and 1% high and 13% for 53 coordination numbers. Between like materials the Tauc gap did no better than predicting no change. There were too few cases to judge dielectric constant κ. No formation energy or thermal conductivity was compared.", "properties": {"density": {"bar": "met", "least_change_taken_as_resolved": "10%"}, "Young's modulus": {"bar": "missed, with an error in a change of 20%, against a bar of 13% and 44% for predicting no change", "least_change_taken_as_resolved": "22%"}, "refractive index": {"bar": "missed, with an error in a change of 11%, against a bar of 3.5% and 22% for predicting no change", "least_change_taken_as_resolved": "13%"}, "mean bond length": {"bar": "missed, with an error in a change of 2.7% among films, against a bar of 2% and 22% for predicting no change", "least_change_taken_as_resolved": "4%"}, "mean coordination number": {"bar": "missed, with an error in a change of 13% (15% among films), against a bar of 10% and 69% for predicting no change", "least_change_taken_as_resolved": "17%"}}, "failed": {"Tauc gap, between like materials": "an error in a change of 29%, against a bar of 9% and 24% for predicting no change"}}, "atoms_in_the_cell": {"As": 36, "Se": 62}, "density_g_per_cm3": 4.41, "youngs_modulus_gpa": 16.056, "mean_coordination": 2.367, "mean_bond_length_angstrom": 2.421, "formation_energy_ev_per_atom": -0.025, "static_dielectric_constant": 10.081, "refractive_index": 2.807, "tauc_gap_ev": 1.534, "bulk_modulus_gpa": 13.021, "shear_modulus_gpa": 6.201, "electronic_dielectric_constant": 7.549, "hse06_gap_between_levels_at_gamma_ev": 1.804, "failures": [], "structure_from_the_learned_potential": {"cubic_cell_side_angstrom": 14.3, "positions_angstrom": {"As": [[10.812, 0.661, 7.445], [3.484, 10.962, 7.288], [5.869, 3.333, 11.229], [1.91, 2.854, 0.918], [6.828, 11.545, 13.092], [1.375, 12.446, 4.787], [6.678, 5.973, 5.847], [8.887, 8.679, 0.867], [5.21, 0.674, 2.316], [2.813, 6.538, 12.927], [3.372, 1.832, 9.074], [12.787, 3.261, 11.373], [3.972, 13.298, 12.2], [13.563, 6.386, 3.767], [13.83, 3.987, 7.966], [8.356, 3.317, 7.247], [13.541, 1.198, 2.872], [13.105, 10.505, 12.11], [4.086, 6.148, 9.622], [8.951, 10.693, 10.275], [5.374, 8.01, 6.492], [6.142, 12.846, 9.69], [12.897, 12.129, 2.528], [8.582, 10.552, 3.825], [8.093, 2.539, 0.245], [5.48, 7.449, 0.721], [2.643, 6.088, 2.878], [9.749, 5.833, 13.594], [11.83, 0.581, 13.924], [10.879, 11.988, 9.314], [6.254, 13.018, 5.537], [11.126, 7.775, 10.554], [14.25, 0.901, 6.212], [0.269, 11.592, 8.145], [12.578, 7.236, 7.142], [14.111, 5.316, 0.233]], "Se": [[0.533, 3.512, 10.122], [11.99, 12.527, 11.383], [11.496, 6.005, 8.971], [3.202, 6.883, 6.226], [13.917, 8.752, 3.642], [11.692, 5.963, 5.291], [9.952, 10.759, 0.106], [8.475, 4.747, 1.07], [0.784, 3.095, 3.019], [11.598, 1.885, 1.645], [4.813, 12.258, 14.213], [5.92, 2.596, 13.553], [13.767, 1.649, 12.897], [5.344, 8.11, 8.891], [8.943, 8.965, 5.58], [3.576, 2.64, 11.351], [8.022, 5.633, 7.819], [9.413, 8.639, 9.133], [10.559, 2.986, 8.113], [2.192, 7.232, 10.715], [5.568, 5.743, 11.502], [0.412, 6.193, 7.527], [5.62, 3.012, 2.936], [6.248, 11.188, 3.996], [4.231, 7.877, 2.76], [8.254, 7.045, 4.397], [1.225, 2.892, 6.663], [8.352, 7.722, 13.012], [12.437, 1.845, 4.895], [7.418, 11.212, 8.493], [12.157, 9.775, 2.338], [8.284, 14.128, 4.742], [7.379, 13.456, 11.656], [3.549, 5.007, 4.87], [13.036, 9.213, 10.058], [9.558, 2.508, 12.604], [1.699, 9.61, 8.164], [0.937, 11.704, 2.521], [8.85, 3.383, 4.87], [6.66, 9.502, 1.231], [4.102, 8.522, 13.371], [4.471, 0.042, 4.567], [4.496, 11.441, 10.711], [13.078, 0.593, 8.308], [13.668, 11.601, 5.892], [2.246, 13.005, 7.827], [0.919, 7.427, 14.249], [1.142, 10.878, 11.511], [1.587, 13.089, 12.267], [4.816, 3.327, 7.929], [3.62, 4.575, 1.248], [9.701, 12.204, 5.142], [13.243, 12.983, 0.23], [6.767, 2.225, 4.858], [9.02, 4.576, 11.667], [3.085, 0.728, 1.211], [5.594, 1.054, 8.501], [12.293, 5.929, 1.756], [2.985, 10.686, 4.945], [12.845, 5.429, 12.493], [8.339, 12.417, 0.492], [9.809, 14.14, 9.467]]}}, "structure_relaxed_by_dft": {"cubic_cell_side_angstrom": 14.193, "positions_angstrom": {"As": [[10.913, 0.517, 7.572], [3.38, 10.893, 7.524], [5.962, 3.209, 11.075], [1.913, 2.812, 0.877], [6.549, 11.519, 12.965], [1.374, 12.38, 4.957], [6.69, 5.787, 5.567], [8.749, 8.704, 0.716], [5.18, 0.668, 2.261], [2.764, 6.39, 12.719], [3.296, 1.93, 9.061], [12.871, 3.203, 11.203], [3.608, 12.838, 11.883], [13.482, 6.431, 3.823], [13.873, 4.154, 7.943], [8.401, 3.151, 7.022], [13.53, 1.22, 2.906], [12.796, 9.935, 12.258], [4.116, 6.112, 9.452], [8.833, 10.623, 10.228], [5.459, 7.871, 6.213], [5.825, 12.604, 9.554], [12.783, 12.122, 2.58], [8.434, 10.576, 3.752], [8.294, 2.545, 0.137], [5.431, 7.352, 0.935], [2.543, 6.009, 2.766], [9.683, 6.005, 13.343], [11.887, 0.631, 13.815], [10.948, 11.759, 9.44], [5.972, 12.894, 5.526], [10.948, 7.615, 10.444], [0.097, 1.049, 6.185], [0.169, 11.773, 8.269], [12.36, 7.285, 7.081], [14.043, 5.269, 0.31]], "Se": [[0.744, 3.86, 10.14], [12.057, 12.149, 11.565], [11.317, 5.911, 8.798], [3.252, 6.806, 6.096], [13.854, 8.8, 3.647], [11.519, 5.998, 5.217], [9.701, 10.883, 0.026], [8.777, 4.724, 1.01], [1.075, 2.958, 3.12], [11.801, 2.131, 1.511], [4.439, 12.076, 14.045], [6.074, 2.777, 13.49], [13.836, 1.456, 12.559], [5.358, 8.043, 8.619], [8.82, 8.843, 5.366], [3.751, 2.323, 11.404], [8.023, 5.492, 7.567], [9.279, 8.583, 9.027], [10.567, 2.883, 8.008], [2.419, 7.457, 10.57], [5.508, 5.602, 11.36], [0.398, 6.385, 7.381], [5.518, 3.029, 2.816], [6.065, 11.093, 3.958], [3.893, 8.007, 2.678], [8.169, 6.954, 4.091], [1.328, 3.085, 6.57], [8.034, 7.731, 12.822], [12.404, 1.917, 4.911], [7.485, 11.314, 8.371], [12.09, 9.761, 2.308], [8.068, 14.005, 4.876], [6.953, 13.447, 11.501], [3.615, 4.972, 4.696], [12.925, 8.943, 10.043], [9.654, 2.557, 12.321], [1.462, 9.716, 8.386], [0.945, 11.73, 2.658], [8.832, 3.244, 4.625], [6.542, 9.481, 1.245], [4.246, 8.219, 13.217], [4.272, 0.096, 4.46], [4.473, 10.907, 10.656], [13.213, 0.747, 8.333], [13.467, 11.7, 6.006], [2.233, 13.034, 7.898], [0.905, 7.384, 14.021], [0.963, 10.274, 12.67], [1.261, 12.499, 11.845], [4.861, 3.45, 8.081], [3.611, 4.598, 1.075], [9.459, 12.063, 5.311], [13.322, 12.988, 0.325], [6.662, 2.251, 4.765], [8.994, 4.635, 11.468], [3.237, 0.806, 0.827], [5.388, 1.068, 8.208], [12.257, 5.96, 1.793], [2.899, 10.541, 5.171], [12.508, 5.118, 12.638], [8.009, 12.429, 0.518], [10.072, 14.001, 9.698]]}}, "run_times": ["melt and quench on a learned NEP in LAMMPS, and an anneal on PET-MAD-S 1.6, 6 runs (98 to 102 atoms): 1,052 to 1,297 s each on 4 vCPUs (AMD EPYC).", "r²SCAN+rVV10 relaxation in VASP, 6 runs (98 to 102 atoms): 506 to 2,327 s each on 16 vCPUs (AMD EPYC, Intel Xeon).", "r²SCAN response to a field in VASP, 4 runs (98 to 102 atoms): 880 to 3,497 s each on 16 vCPUs (AMD EPYC, Intel Xeon).", "r²SCAN+rVV10 force constants in VASP, 4 runs (98 to 102 atoms): 329 to 650 s each on 16 vCPUs (AMD EPYC, Intel Xeon).", "r²SCAN+rVV10 elastic constants in VASP, 6 runs (98 to 102 atoms): 625 to 1,636 s each on 16 vCPUs (AMD EPYC, Intel Xeon).", "HSE06 levels in VASP, 4 runs (98 to 102 atoms): 134 to 253 s each on 16 vCPUs (AMD EPYC, Intel Xeon).", "r²SCAN optical spectrum in VASP, 4 runs (98 to 102 atoms): 383 to 492 s each on 16 vCPUs (AMD EPYC, Intel Xeon)."]}